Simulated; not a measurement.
{"formula": "CrVF5", "space_group": "C2/c", "property": "electronic permittivity and Born charges", "method": {"name": "HSE06 perturbation theory, with the ions held, on the structure from r²SCAN+U (U = 1 eV on Cr and 1 eV on V), in its magnetic order", "program": "dft", "known_error": "In our tests of HSE06 on 15 magnetic insulators, beside four in which it gave no value or didn't finish, the electronic permittivity was typically 6% from the measured one, and no crystal's mean error was much over 10%, except in two compounds of Eu, whose values were 20 and 51% too high."}, "notes": ["The indices and the reflectance, at normal incidence, hold well below the gap and above the vibrations, and the polarisability is by Clausius and Mossotti's relation. A single permittivity is a mean over directions, and the single index and the reflectance follow from the mean electronic permittivity. The principal indices are listed lowest first, and the birefringence is their spread.", "Tensors have x along a and y in the plane of a and b, and a Born tensor is that of the atom at its site's listed position, with a row for each direction of the field. An element's sites are numbered in the structure's order.", "The structure's stability wasn't tested in HSE06.", "The remaining notes are on the crystal's structure and ground state.", "In our tests on five chlorides and bromides, the gap in r²SCAN with a U was up to 1.5 eV too narrow. We have tested no fluoride, whose gap may be several eV too narrow.", "r²SCAN+U can choose the wrong magnetic order, or give one to a crystal that really has none."], "caution": "Some of these results are doubtful; see the notes after them.", "structure": {"cell": {"a": 8.603, "b": 6.305, "c": 7.544, "beta": 116.8}, "sites": [["Cr", "4e", 0, 0.4599, 0.25], ["V", "4a", 0, 0, 0], ["F", "4e", 0, 0.1135, 0.25], ["F", "8f", 0.0255, 0.2925, 0.9555], ["F", "8f", 0.2466, 0.0388, 0.6367]], "relaxed_in": "r²SCAN+U (U = 1 eV on Cr and 1 eV on V)", "starting_structure": "a calculated one from the Alexandria database"}, "values": {"electronic_permittivity": 2.44, "refractive_index": 1.56, "principal_refractive_indices": [1.515, 1.574, 1.599], "birefringence": 0.084, "reflectance_below_the_gap": 0.048, "electronic_polarisability_Å3_per_formula_unit": 7.08, "electronic_permittivity_tensor": [[2.44, 0, 0.07], [0, 2.56, 0], [0.07, 0, 2.33]], "born_charges_e": [{"site": "Cr", "mean": 2.44, "tensor": [[2.68, 0, 0.19], [0, 2.39, 0], [0.27, 0, 2.25]]}, {"site": "V", "mean": 3.48, "tensor": [[3.62, -0.11, 0.41], [0.02, 3.72, 0.08], [0.34, -0.11, 3.11]]}, {"site": "F1", "mean": -1.14, "tensor": [[-0.77, 0, 0.53], [0, -1.08, 0], [0.53, 0, -1.56]]}, {"site": "F2", "mean": -1.2, "tensor": [[-0.73, -0.25, 0.18], [-0.15, -1.9, 0.21], [0.17, 0.39, -0.98]]}, {"site": "F3", "mean": -1.19, "tensor": [[-2.03, -0.14, -0.74], [-0.04, -0.62, -0.04], [-0.75, -0.08, -0.92]]}]}, "ground_state": {"method": "r²SCAN+U", "program": "dft", "energy_above_hull_meV_per_atom": 68, "magnetic_order": "antiferromagnetic"}, "notes_on_the_results": {"notes": ["Where the gap without exact exchange is narrow or closed, as it is here, HSE06's electronic permittivity can be far off.", "The remaining notes are on the crystal's structure and ground state.", "Another structure of this formula, one built by analogy in space group C2/c too but with its atoms arranged differently, lies 12 meV per atom below the crystal."]}, "run_times": {"this_property": ["HSE06 single point (28 atoms, 24 k-points, spin-polarised): 9.8 min on 16 vCPUs (Intel Xeon).", "HSE06 DFPT permittivity and Born charges with their ground state (28 atoms, 24 k-points, further k-points of its own for the field's response, spin-polarised): 12 min on 32 vCPUs (Intel Xeon).", "Together these used 8.8 vCPU-hours."]}}